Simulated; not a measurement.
{"formula": "Bi6SeO12", "space_group": "R-3", "property": "Seebeck coefficient against doping and temperature", "of": {"carriers": "holes"}, "method": {"name": "Boltzmann equation at a constant relaxation time, on r²SCAN's bands with spin–orbit coupling", "program": "The DFT code and BoltzTraP2 26.3.1", "known_error": "In our only tests with gaps over 1 eV in r²SCAN, on three oxides and TiCoSb, whose gaps reach 2.2 eV, it fell short of all 14 measured coefficients, typically by a third."}, "notes": ["BoltzTraP2 interpolated the bands from 211 k-points that symmetry leaves distinct, and misses further points near the edges by about 2 meV.", "Each mass is that of one parabolic band with as many holes and the same conductivity or Seebeck coefficient.", "The values without an axis are for grains of all orientations side by side.", "While one sign of carrier conducts, the coefficient depends on how the relaxation time changes with energy, and not on its length. The second set of values has scattering in proportion to the density of states, which in doped crystals missed measurements by more, nearly always falling short, and sometimes had the wrong sign.", "Doping only moves the Fermi level in the static crystal's bands, which is crude at 10²¹ per cm³. Phonon drag and polarons are left out, and whether the crystal can be so doped or so heated isn't calculated.", "The remaining notes are on the crystal's structure and ground state.", "With spin–orbit coupling a gap in r²SCAN is usually too narrow, so it needn't be nearer the real one than the gap without."], "caution": "Some of these results are doubtful; see the notes after them.", "structure": {"cell": {"a": 10.412, "c": 9.186}, "sites": [["Bi", "18f", 0.0471, 0.2372, 0.6597], ["Se", "3a", 0, 0, 0], ["O", "18f", 0.0363, 0.161, 0.8894], ["O", "18f", 0.0399, 0.203, 0.3922]], "relaxed_in": "r²SCAN", "starting_structure": "a calculated one from the Alexandria database"}, "values": {"net_doping_per_cm3": [1e+18, 1e+19, 1e+20, 1e+21], "seebeck_coefficient_microvolt_per_K": {"300 K": [652, 455, 262, 102], "600 K": [742, 544, 347, 159], "900 K": [784, 586, 388, 192]}, "seebeck_coefficient_with_scattering_by_density_of_states_microvolt_per_K": {"300 K": [580, 383, 194, 43], "600 K": [676, 478, 282, 101], "900 K": [729, 531, 333, 143]}, "seebeck_coefficient_by_axis_microvolt_per_K": {"a": {"300 K": [647, 450, 257, 98], "600 K": [740, 542, 345, 159], "900 K": [784, 586, 388, 194]}, "c": {"300 K": [661, 463, 271, 108], "600 K": [746, 548, 351, 160], "900 K": [783, 584, 386, 189]}}, "conductivity_over_relaxation_time_1e18_per_ohm_m_s": {"300 K": [0.017, 0.17, 1.6, 14], "600 K": [0.013, 0.13, 1.3, 11], "900 K": [0.0096, 0.096, 0.95, 8.5]}, "conductivity_over_relaxation_time_by_axis_1e18_per_ohm_m_s": {"a": {"300 K": [0.016, 0.16, 1.5, 13], "600 K": [0.012, 0.12, 1.1, 9.9], "900 K": [0.0087, 0.087, 0.86, 7.7]}, "c": {"300 K": [0.019, 0.19, 1.9, 17], "600 K": [0.015, 0.15, 1.5, 13], "900 K": [0.011, 0.11, 1.1, 10]}}, "fermi_level_below_the_valence_band_top_eV": {"300 K": [-0.13, -0.07, 0.0, 0.09], "600 K": [-0.32, -0.2, -0.08, 0.06], "900 K": [-0.55, -0.37, -0.19, 0.01]}, "conductivity_mass_in_electron_masses": {"300 K": [1.7, 1.7, 1.7, 2.0], "600 K": [2.2, 2.2, 2.2, 2.5], "900 K": [2.9, 2.9, 3.0, 3.3]}, "seebeck_mass_in_electron_masses": {"300 K": [3.4, 3.4, 3.5, 3.7], "600 K": [3.4, 3.4, 3.4, 3.3], "900 K": [3.2, 3.2, 3.1, 3.0]}, "highest_power_factor_over_relaxation_time_1e10_W_per_m_K2_s": {"300 K": 16, "600 K": 28, "900 K": 32}, "doping_at_that_power_factor_per_cm3": {"300 K": 5e+20, "600 K": 8e+20, "900 K": 1e+21}, "seebeck_coefficient_at_that_power_factor_microvolt_per_K": {"300 K": 141, "600 K": 177, "900 K": 192}, "gap_of_these_bands_eV": 2.16}, "ground_state": {"method": "r²SCAN", "program": "dft", "energy_above_hull_meV_per_atom": 103, "magnetic_order": "none"}, "notes_on_the_results": {"notes": ["The bands have a gap of 2.16 eV, against a gap of 2.29 eV without spin–orbit coupling.", "Within 0.3 eV of their top, the valence bands have maxima at a point near k = (0, 0, 0.85) (2 valleys), at a point near k = (0, 0, 0.95) (2 valleys, 0.11 eV lower) and at a point near k = (0.45, −0.38, 0.03) (6 valleys, 0.20 eV lower). Here k is in the reciprocal axes of the conventional cell. Valleys with a barrier of under 15 meV between them count as one.", "The highest power factor is sought among the dopings of 10¹⁷ to 10²¹ per cm³ that give the coefficient the carriers' own sign, and leave the Fermi level within 0.5 eV of the gap. At 900 K it is still rising at one of those limits.", "The remaining notes are on the crystal's structure and ground state.", "Without spin–orbit coupling, a wide gap in r²SCAN of an oxide of Bi is typically within about 10% of the measured edge of absorption."]}, "run_times": {"this_property": ["r²SCAN+SOC single point with band energies, 3 runs (19 atoms, 54 k-points): from 23 s (bands at 30 k-points) to 68 s (bands at 153 k-points) on 16 vCPUs (AMD EPYC), summing to 2.1 min.", "BoltzTraP2, band interpolation and Boltzmann transport (19 atoms, 15 bands, 211 irreducible k-points): 5 s on 4 vCPUs (AMD EPYC).", "BoltzTraP2, band interpolation and search for valleys (19 atoms, 15 bands, 211 irreducible k-points): 2 s on 4 vCPUs (AMD EPYC).", "Together these used 34 vCPU-minutes."]}}